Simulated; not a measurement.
{"formula": "BiOSe", "space_group": "I4/mmm", "property": "band gap under pressure", "method": {"name": "r²SCAN, from cells of slightly less and more volume with the shape and atoms relaxed, at 0 K", "program": "dft", "known_error": "In our tests of r²SCAN on nine mostly stiff crystals without moments, the gap's dE/d ln V was on average 1.0 eV from the measured one and its dE/dP 7 meV per GPa, though a soft crystal's error per GPa can be many times that."}, "notes": ["The remaining notes are on the crystal's structure and ground state.", "The ground state's two gaps alone don't show whether spin–orbit coupling has inverted the bands.", "Without spin–orbit coupling, the gap in r²SCAN of a compound of Pb, Bi or Po can be far wider than the real one, as it is in PbTe and Bi₂Te₃.", "With spin–orbit coupling a gap in r²SCAN is usually too narrow, unless the bands are inverted, so it needn't be nearer the real one than the gap without."], "caution": "Some of these results are doubtful; see the notes after them.", "values": {"gap_slope_with_pressure_meV_per_GPa": null, "gap_slope_with_log_volume_eV": null, "least_direct_gap_slope_with_log_volume_eV": -0.65, "hydrostatic_bulk_modulus_GPa": 76.7}, "structure": {"cell": {"a": 3.994, "c": 15.541}, "sites": [["Bi", "4e", 0, 0, 0.1694], ["O", "4d", 0, 0.5, 0.25], ["Se", "4e", 0, 0, 0.4245]], "relaxed_in": "r²SCAN", "starting_structure": "a calculated one from the Alexandria database"}, "ground_state": {"method": "r²SCAN", "program": "dft", "energy_above_hull_meV_per_atom": 39, "band_gap_eV": 0.64, "band_gap_with_spin_orbit_eV": 0.51, "magnetic_order": "none"}, "notes_on_the_results": {"notes": ["With 2% less and more volume (steps of 0.02 in ln V), and the shape and atoms relaxed, the pressure changes by +1.60 and −1.47 GPa, which is a bulk modulus of 76.7 GPa. Each 1% of volume changes a by 0.28% and c by 0.45%.", "The r²SCAN gap changes by +37 meV when squeezed and by −48 meV when stretched. Those make no single slope. The squeezed side alone gives a dE/d ln V of −1.84 eV and the stretched side −2.39, and neither counts as a result.", "The least direct gap changes by +13 meV when squeezed and by −13 meV when stretched, so its dE/d ln V is −0.65 eV and its dE/dP is 8.5 meV per GPa.", "In this method a strain lowers the structure's energy, so it is mechanically unstable, and these results are for it with its symmetry kept.", "A slope of under 1 eV in the volume is within the method's error, so even its sign is unsure.", "Spin–orbit coupling may invert the bands, and these values, which leave it out, could then be far off."]}, "run_times": {"this_property": ["r²SCAN relaxation in a fixed cell, 5 runs (6 atoms, 400 k-points): from 7 s (1 step) to 15 s (4 steps) on 4 vCPUs (AMD EPYC), summing to 48 s.", "r²SCAN single point with band energies, 3 runs (6 atoms, 243 k-points): from 5 s (bands at 38 k-points) to 6 s (bands at 43 k-points) on 4 vCPUs (AMD EPYC), summing to 17 s.", "Together these used 4.3 vCPU-minutes."]}}